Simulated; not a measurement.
{"formula": "Ca2Ag3Zn", "space_group": "Fmmm", "property": "plasma frequency and Fermi velocity", "method": {"name": "r²SCAN", "program": "The DFT code and BoltzTraP2 26.3.1", "known_error": "In our tests on 28 metals, its plasma frequencies missed the measured ones by 13% in the median and were mostly too high, most of all in the magnets Fe and FeSn, at 1.7 and 2.6 times the measured."}, "notes": ["BoltzTraP2 interpolated the bands from 2357 irreducible k-points. The sums over the Fermi surface are at 300 K, without spin–orbit coupling. The plasma frequency is Drude's, unscreened. All electrons are taken to have one mean free path λ, which isn't calculated. Correlations that make electrons heavier are left out."], "caution": "The crystal's structure or ground state is in some doubt; see the notes after the results.", "values": {"plasma_frequency_eV": 5.52, "rms_fermi_velocity_1e5_m_per_s": 7.42, "resistivity_times_mean_free_path_1e-16_ohm_m2": 12.8, "lowest_plasma_frequency_eV": 5.0, "highest_plasma_frequency_eV": 5.91, "resistivity_times_mean_free_path_along_best_axis_1e-16_ohm_m2": 11.1, "resistivity_times_mean_free_path_along_worst_axis_1e-16_ohm_m2": 16.7}, "structure": {"cell": {"a": 7.418, "b": 9.254, "c": 16.072}, "sites": [["Ca", "8f", 0.25, 0.25, 0.25], ["Ca", "8g", 0.2477, 0, 0], ["Ag", "8i", 0, 0, 0.1713], ["Ag", "16m", 0, 0.243, 0.4145], ["Zn", "8i", 0, 0, 0.333]], "relaxed_in": "r²SCAN", "starting_structure": "a calculated one from the Alexandria database"}, "ground_state": {"method": "r²SCAN", "program": "dft", "energy_above_hull_meV_per_atom": 33, "magnetic_order": "none"}, "notes_on_the_results": {"notes": ["The plasma frequency is 5.91 eV along c, 5.62 along b and 5.00 along a, with a root mean square of 5.52. On their own k-mesh, these sums have 0.49 states per eV and atom at the Fermi level.", "The resistivity times λ is 11.1 × 10⁻¹⁶ Ω m² along c, 11.9 along b and 16.7 along a, with a harmonic mean of 12.8.", "The remaining notes are on the crystal's structure and ground state.", "The crystal lies 33 meV per atom above another structure of this formula, one from OQMD in space group Cm."]}, "run_times": {"this_property": ["r²SCAN single point with band energies, 11 runs (12 atoms, 189 k-points): from 19 s (bands at 56 k-points) to 1.8 min (bands at 861 k-points) on 16 vCPUs, summing to 9.5 min.", "BoltzTraP2, band interpolation and Boltzmann transport, 5 runs (12 atoms, 6 bands): from 7 s (129 irreducible k-points) to 49 s (2,357 irreducible k-points) on 4 vCPUs (AMD EPYC), summing to 84 s.", "Together these used 2.6 vCPU-hours."]}}